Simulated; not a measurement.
{"formula": "MnCu4Zn3", "space_group": "R-3m", "property": "magnetic ground state among collinear orders", "method": {"name": "r²SCAN", "program": "dft", "known_error": "On metals of V to Ni other than oxides and halides in our tests, it told rightly whether a magnet has a net moment or is an antiferromagnet in 82 of 96, made strong magnets' net moments 14% too large on average, and gave moments to 13 of 22 that have no magnetic order. Its competing phases and elements may have used any of our builds. Put on one zero, their energies agreed within 0.13 meV per atom in nine of ten, but about one magnetic run in fifty ended in another state."}, "notes": ["The moments are spins alone, and a site's is that within a sphere whose radius is about 0.4 of its atom's shortest bond.", "A label such as Cu2 counts that element's sites, in the structure's order.", "Plain r²SCAN's moments in the antiferromagnetic metals that we tested were about right where the measured ones are large, but 1 to 2 μB too high where those are about 2 μB or less. Plain r²SCAN also gives moments, small or large, to many metals that have no magnetic order."], "caution": "Some of these results are doubtful; see the notes after them.", "values": {"magnetic_order": "antiferromagnetic", "kind_of_order_is_decided_in_this_method": true, "net_moment_μB_per_formula_unit": 0.0, "site_moments_μB": {"Mn": [3.87, -3.87], "Cu2": [0.05, -0.05]}, "list_of_orders": [{"order": "the ground state's order (spins opposed in none of the Mn–Mn pairs at 4.16 Å, all at 7.18 Å and none at 7.20 Å)", "energy_meV_per_magnetic_atom": -52}, {"order": "spins opposed in 2/3 of the Mn–Mn pairs at 4.16 Å, 1/3 at 7.18 Å and 2/3 at 7.20 Å", "energy_meV_per_magnetic_atom": -12.1}, {"order": "spins opposed in 2/3 of the Mn–Mn pairs at 4.16 Å, 2/3 at 7.18 Å and 1/3 at 7.20 Å", "energy_meV_per_magnetic_atom": -12.0}, {"order": "spins opposed in 2/3 of the Mn–Mn pairs at 4.16 Å, 1/3 at 7.18 Å and 1/3 at 7.20 Å", "energy_meV_per_magnetic_atom": -4.8}, {"order": "parallel spins", "energy_meV_per_magnetic_atom": 0}]}, "structure": {"cell": {"a": 4.15, "c": 20.347}, "sites": [["Mn", "3a", 0, 0, 0], ["Cu", "6c", 0, 0, 0.1271], ["Cu", "6c", 0, 0, 0.3774], ["Zn", "3b", 0, 0, 0.5], ["Zn", "6c", 0, 0, 0.2523]], "relaxed_in": "r²SCAN", "starting_structure": "a calculated one from the Alexandria database"}, "ground_state": {"method": "r²SCAN", "program": "dft", "energy_above_hull_meV_per_atom": 22}, "notes_on_the_results": {"notes": ["By their coarse meshes of k-points, the list's energies can be several meV off.", "Spins are parallel out to 4.15 Å, and opposed in half of the Mn–Mn pairs at 7.19 Å and in half at 8.30 Å. The spins form alternating (001) layers, 6.8 Å apart.", "This is the lowest state found from six collinear starts. The list's distances and energies, per Mn, are from rougher runs with fewer k-points, on the structure relaxed from parallel spins. With the two compared states relaxed and with the full k-points, this state lies 24 meV per Mn below parallel spins. The list leaves out further states, from +76 up."]}}